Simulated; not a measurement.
{"series": "Permittivity and gap: perovskite ATiO₃ with 1 N for O and 1 F for O in 8 formula units, in the lowest arrangement found, stress-free", "what_changes": "A", "about": "These values are gathered from the members' own records, and the series may have further members that aren't given here. A pair of members is compared in the methods that have both. The methods disagree on it if two put it in opposite orders, each by more than any stated margin, and it's otherwise too close to tell if one is within that margin. Signs are counted likewise. A percentage is null where the mean size is within the margin. Agreement between methods doesn't show that they're right.", "quantities": [{"quantity": "1000 over the mean static permittivity", "methods_and_checks": [{"for": ["Ba"], "about": "DFT in VASP at 0 K, in small ordered cells, from structures that the learned potential PET-MAD proposed. Each functional has its own relaxations. A ferroelectric cell's permittivity is that of one frozen domain. So a dopant or strain that makes it more polar can lower it here, and yet raise it at room temperature, by bringing the Curie point nearer. No such permittivity has a check against measurements. Of the checks against measurements that bear on such cells, r²SCAN+rVV10 passed 2 and missed 3, as the members' records say. It missed the check of changes with doping and alloying. A doped cell is one arrangement in one shape of cell, either of which can decide the sign of a change."}, {"for": ["Ca"], "about": "DFT in VASP at 0 K, in small ordered cells, from structures that the learned potential PET-MAD proposed. Each functional has its own relaxations. A ferroelectric cell's permittivity is that of one frozen domain. So a dopant or strain that makes it more polar can lower it here, and yet raise it at room temperature, by bringing the Curie point nearer. No such permittivity has a check against measurements. Of the checks against measurements that bear on such cells, r²SCAN+rVV10 passed 2 and missed 3, as the members' records say. It missed the check of changes with doping and alloying. A doped cell is one arrangement in one shape of cell, either of which can decide the sign of a change. Undoped CaTiO₃'s permittivity in r²SCAN+rVV10 is about 290 to 590 along its axes, against a measured 170 at room temperature (quoted by Železný and others)."}, {"for": ["Sr"], "about": "DFT in VASP at 0 K, in small ordered cells, from structures that the learned potential PET-MAD proposed. Each functional has its own relaxations. A ferroelectric cell's permittivity is that of one frozen domain. So a dopant or strain that makes it more polar can lower it here, and yet raise it at room temperature, by bringing the Curie point nearer. No such permittivity has a check against measurements. Of the checks against measurements that bear on such cells, r²SCAN+rVV10 passed 2 and missed 3, as the members' records say. It missed the check of changes with doping and alloying. A doped cell is one arrangement in one shape of cell, either of which can decide the sign of a change. Undoped SrTiO₃ is slightly ferroelectric here in r²SCAN+rVV10 and PBEsol, but not in the LDA, so a change that undoes this can raise its permittivity. The real crystal isn't polar even when cold, because of its ions' quantum motion, which is left out here."}], "members": [{"member": "Ba", "note": "By formal charges, its ions' shifts give a polarisation in µC/cm² of 19.4 in r²SCAN+rVV10, 19 in PBEsol and 14.3 in the LDA. Its own record lists a doubt.", "r²SCAN+rVV10": 10.7, "PBEsol": 8.4, "LDA": 1.7}, {"member": "Ca", "note": "By formal charges, its ions' shifts give a polarisation in µC/cm² of 5.7 in r²SCAN+rVV10, 7.5 in PBEsol and 0.8 in the LDA. Its own record lists a doubt.", "r²SCAN+rVV10": 6.8, "PBEsol": 7.5, "LDA": 5.0}, {"member": "Sr", "note": "By formal charges, its ions' shifts give a polarisation in µC/cm² of 9.3 in r²SCAN+rVV10, 11.2 in PBEsol and 4.9 in the LDA. In r²SCAN+rVV10 a direction is too flat to resolve, so the value may be as low as 0. Its own record lists a doubt.", "r²SCAN+rVV10": 3.7, "PBEsol": 3.3, "LDA": 3.9}], "agreement": {"margin": 0.3, "all methods": {"on_each_member's_sign": {"agree": 3, "disagree": 0}, "on_each_pair's_order": {"agree": 1, "disagree": 2}}, "PBEsol against r²SCAN+rVV10": {"on_each_member's_sign": {"agree": 3, "disagree": 0}, "on_each_pair's_order": {"agree": 3, "disagree": 0}, "mean_difference": -0.667, "mean_absolute_difference_as_percent_of_the_mean_size": 16.0, "mean_absolute_difference_in_changes_between_members_as_percent_of_their_mean_size": 42.9}, "LDA against r²SCAN+rVV10": {"on_each_member's_sign": {"agree": 3, "disagree": 0}, "on_each_pair's_order": {"agree": 1, "disagree": 2}, "mean_difference": -3.53, "mean_absolute_difference_as_percent_of_the_mean_size": 51.9, "mean_absolute_difference_in_changes_between_members_as_percent_of_their_mean_size": 131.4}}}, {"quantity": "the permittivity between fields of ±1 MV/cm along the most polarisable axis", "methods_and_checks": ["DFT in VASP at 0 K, in small ordered cells, from structures that the learned potential PET-MAD proposed. Each functional has its own relaxations. Of the checks against measurements that bear on such cells, r²SCAN+rVV10 passed none and missed 1, as the members' records say. A doped cell is one arrangement in one shape of cell, either of which can decide the sign of a change."], "members": [{"member": "Ba", "note": "The field switches it in every functional. Its own record lists a doubt.", "r²SCAN+rVV10": 219.0, "PBEsol": 217.0, "LDA": 184.0}, {"member": "Ca", "note": "Its own record lists a doubt.", "r²SCAN+rVV10": 128.0, "PBEsol": 136.0, "LDA": 104.0}, {"member": "Sr", "note": "The field switches it in r²SCAN+rVV10. Its own record lists a doubt.", "r²SCAN+rVV10": 174.0, "PBEsol": 196.0, "LDA": 160.0}], "agreement": {"margin": 5.5, "all methods": {"on_each_member's_sign": {"agree": 3, "disagree": 0}, "on_each_pair's_order": {"agree": 3, "disagree": 0}}, "PBEsol against r²SCAN+rVV10": {"on_each_member's_sign": {"agree": 3, "disagree": 0}, "on_each_pair's_order": {"agree": 3, "disagree": 0}, "mean_difference": 9.33, "mean_absolute_difference_as_percent_of_the_mean_size": 6.1, "mean_absolute_difference_in_changes_between_members_as_percent_of_their_mean_size": 26.4}, "LDA against r²SCAN+rVV10": {"on_each_member's_sign": {"agree": 3, "disagree": 0}, "on_each_pair's_order": {"agree": 3, "disagree": 0}, "mean_difference": -24.3, "mean_absolute_difference_as_percent_of_the_mean_size": 14.0, "mean_absolute_difference_in_changes_between_members_as_percent_of_their_mean_size": 23.1}}}, {"quantity": "the gap, in eV", "methods_and_checks": ["DFT in VASP at 0 K, in small ordered cells, from structures that the learned potential PET-MAD proposed. Each functional has its own relaxations, but for the hybrids and any G₀W₀, which are on the r²SCAN+rVV10 structures. Of the checks against measurements that bear on such cells, HSE06 passed 1 and missed none, as the members' records say. A doped cell is one arrangement in one shape of cell, either of which can decide the sign of a change."], "members": [{"member": "Ba", "note": "Its own record lists a doubt.", "r²SCAN+rVV10": 2.3, "PBEsol": 1.9, "LDA": 1.7, "HSE06": 3.31, "dielectric-dependent hybrid": 3.35}, {"member": "Ca", "note": "Its own record lists a doubt.", "r²SCAN+rVV10": 2.56, "PBEsol": 2.25, "LDA": 2.14, "HSE06": 3.58, "dielectric-dependent hybrid": 3.6}, {"member": "Sr", "note": "Its own record lists a doubt.", "r²SCAN+rVV10": 2.2, "PBEsol": 1.87, "LDA": 1.78, "HSE06": 3.23, "dielectric-dependent hybrid": 3.23}], "agreement": {"margin": 0.02, "all methods": {"on_each_member's_sign": {"agree": 3, "disagree": 0}, "on_each_pair's_order": {"agree": 2, "disagree": 1}}, "PBEsol against r²SCAN+rVV10": {"on_each_member's_sign": {"agree": 3, "disagree": 0}, "on_each_pair's_order": {"agree": 3, "disagree": 0}, "mean_difference": -0.347, "mean_absolute_difference_as_percent_of_the_mean_size": 14.7, "mean_absolute_difference_in_changes_between_members_as_percent_of_their_mean_size": 25.0}, "LDA against r²SCAN+rVV10": {"on_each_member's_sign": {"agree": 3, "disagree": 0}, "on_each_pair's_order": {"agree": 2, "disagree": 1}, "mean_difference": -0.48, "mean_absolute_difference_as_percent_of_the_mean_size": 20.4, "mean_absolute_difference_in_changes_between_members_as_percent_of_their_mean_size": 50.0}, "HSE06 against r²SCAN+rVV10": {"on_each_member's_sign": {"agree": 3, "disagree": 0}, "on_each_pair's_order": {"agree": 3, "disagree": 0}, "mean_difference": 1.02, "mean_absolute_difference_as_percent_of_the_mean_size": 43.3, "mean_absolute_difference_in_changes_between_members_as_percent_of_their_mean_size": 5.6}, "dielectric-dependent hybrid against r²SCAN+rVV10": {"on_each_member's_sign": {"agree": 3, "disagree": 0}, "on_each_pair's_order": {"agree": 3, "disagree": 0}, "mean_difference": 1.04, "mean_absolute_difference_as_percent_of_the_mean_size": 44.2, "mean_absolute_difference_in_changes_between_members_as_percent_of_their_mean_size": 5.6}}}]}